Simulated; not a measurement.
{"material": "amorphous Fe₄₀B₃₀Co₃₀", "nominal_atomic_percent": {"B": 30.0, "Co": 30.0, "Fe": 40.0}, "how_its_cells_were_made": "The learned potential PET-OMat-S 1.0 cooled 4 melts of about 100 atoms (starting temperature 2700 to 2800 K) at 73 to 77 K/ps, with its pressure corrected to DFT's, to 45% of their starting temperature, and then to 300 K in a few ps. VASP, in r²SCAN at one k-point, with collinear spin from a ferromagnetic start, then relaxed each glass's atoms and volume at 0 K. So fast a quench leaves more disorder than a real glass has, and the composition may really crystallise or unmix.", "cell": "Number 4 of 4. One cell's values scatter about the glass's.", "atoms_in_the_cell": {"B": 30, "Co": 30, "Fe": 40}, "structure": {"method": "A learned potential's quench, relaxed in r²SCAN by VASP.", "cubic_cell_side_angstrom": 9.853, "positions_angstrom": {"B": [[6.96, 7.26, 5.76], [8.49, 8.7, 8.95], [2.16, 2.38, 5.05], [8.15, 5.4, 9.26], [0.33, 9.05, 2.11], [4.35, 7.29, 2.66], [5.44, 2.22, 4.29], [2.33, 8.39, 4.62], [6.76, 9.42, 1.8], [9.74, 1.5, 6.68], [7.39, 1.27, 2.12], [2.5, 4.53, 2.99], [0.39, 6.0, 4.44], [0.47, 5.41, 6.22], [3.29, 3.97, 8.85], [6.09, 8.29, 3.03], [3.43, 0.45, 0.81], [3.54, 6.73, 6.99], [3.13, 5.71, 9.17], [3.73, 1.09, 7.32], [3.69, 7.35, 5.32], [9.73, 1.91, 0.13], [5.71, 3.16, 0.36], [6.55, 6.06, 9.73], [3.19, 8.7, 0.15], [6.81, 2.24, 7.58], [7.99, 4.03, 3.12], [1.01, 2.9, 1.1], [7.63, 3.48, 6.61], [1.32, 9.05, 7.5]], "Co": [[5.64, 3.05, 6.12], [4.76, 5.1, 7.69], [8.67, 7.02, 0.32], [7.14, 0.57, 8.57], [4.78, 4.86, 0.3], [9.05, 2.48, 2.15], [5.29, 7.7, 6.64], [0.78, 3.38, 6.73], [9.75, 0.35, 8.35], [9.78, 7.64, 7.85], [7.74, 8.85, 6.97], [1.79, 0.41, 4.1], [6.05, 0.51, 3.47], [0.16, 2.14, 4.74], [1.61, 2.72, 8.92], [3.02, 6.87, 0.99], [2.44, 0.41, 8.86], [1.31, 0.89, 1.31], [6.15, 6.7, 1.74], [6.18, 4.39, 4.03], [9.46, 4.11, 0.18], [6.7, 8.43, 9.85], [9.84, 9.44, 5.83], [5.58, 6.79, 4.29], [2.22, 5.16, 7.42], [3.27, 3.1, 6.81], [1.81, 2.66, 2.93], [7.93, 1.32, 6.16], [8.89, 4.93, 7.49], [1.76, 1.14, 6.66]], "Fe": [[4.89, 2.37, 8.5], [5.7, 0.37, 6.45], [2.44, 8.72, 2.38], [3.82, 3.36, 4.1], [3.47, 2.61, 0.79], [7.53, 2.28, 4.17], [4.82, 7.16, 9.14], [1.74, 4.45, 4.89], [6.74, 4.12, 8.54], [3.78, 1.2, 2.75], [0.25, 4.52, 2.79], [2.14, 4.63, 1.03], [0.88, 5.96, 9.26], [8.66, 0.14, 0.83], [8.87, 4.29, 5.03], [7.25, 6.81, 7.94], [4.42, 5.17, 2.58], [8.93, 6.92, 5.81], [0.64, 6.74, 1.9], [4.75, 8.84, 1.48], [0.87, 8.55, 0.1], [7.53, 8.78, 4.6], [3.23, 9.04, 6.55], [4.75, 9.59, 8.7], [2.55, 6.5, 3.64], [3.86, 1.23, 5.25], [8.0, 6.14, 3.64], [5.86, 2.87, 2.33], [7.26, 4.62, 1.29], [2.5, 7.64, 8.42], [9.07, 0.42, 3.41], [4.3, 8.91, 4.14], [5.63, 1.04, 0.78], [0.37, 8.04, 3.95], [8.88, 2.61, 8.14], [8.25, 8.09, 2.33], [6.68, 5.3, 6.11], [7.57, 2.33, 0.22], [1.64, 7.07, 6.03], [4.05, 5.27, 5.49]]}}, "density": {"method": "The volume that VASP's r²SCAN gave after the learned potential's quench.", "known_error": "Against 31 measured amorphous metals it was 3% high on average, and its root-mean-square error in a change was 9%.", "g_per_cm3": 7.51}}